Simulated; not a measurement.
{"formula": "Mn3Pt4Cu", "space_group": "Pmmm", "property": "magnetic ground state among collinear orders", "method": {"name": "r²SCAN", "program": "dft", "known_error": "On metals of V to Ni other than oxides and halides in our tests, it told rightly whether a magnet has a net moment or is an antiferromagnet in 82 of 96, made strong magnets' net moments 14% too large on average, and gave moments to 13 of 22 that have no magnetic order. Its competing phases and elements may have used any of our builds. Put on one zero, their energies agreed within 0.13 meV per atom in nine of ten, but about one magnetic run in fifty ended in another state."}, "notes": ["The moments are spins alone, and a site's is that within a sphere whose radius is about 0.4 of its atom's shortest bond.", "A label such as Mn1 counts that element's sites, in the structure's order.", "The values with spin–orbit coupling rest on a further run, with no atom moved and the spins started along c. All the others leave it out.", "The polarisation is averaged over about 0.1 eV.", "Moments that are too large can reverse the polarisation's sign, as they do in iron.", "In our tests r²SCAN made most magnetic metals' net moments too large, a few by over half. A weak moment can be several times too large, and even a large one may not be real.", "r²SCAN's large moments on Mn made several metals' volumes over 5% too large in our tests."], "caution": "Some of these results are doubtful; see the notes after them.", "structure": {"cell": {"a": 3.662, "b": 3.965, "c": 7.934}, "sites": [["Mn", "1a", 0, 0, 0], ["Mn", "2r", 0, 0.5, 0.2551], ["Pt", "1f", 0.5, 0.5, 0], ["Pt", "1h", 0.5, 0.5, 0.5], ["Pt", "2s", 0.5, 0, 0.2509], ["Cu", "1c", 0, 0, 0.5]], "relaxed_in": "r²SCAN", "starting_structure": "a calculated one from the Alexandria database"}, "values": {"magnetic_order": "ferrimagnetic", "kind_of_order_is_decided_in_this_method": true, "net_moment_μB_per_formula_unit": 4.55, "magnetisation_T": 0.46, "site_moments_μB": {"Mn1": -4.01, "Mn2": 4.05, "Pt2": 0.15, "Pt3": 0.09, "Cu": 0.06}, "spin_polarisation_at_fermi_level_percent": 37, "with_spin_orbit": {"sizes_of_spin_moments_μB": {"Mn": 4.02, "Pt": {"from": 0.01, "to": 0.15}}, "net_spin_moment_μB_per_formula_unit": 4.53}, "without_it_on_the_same_k_points": {"sizes_of_spin_moments_μB": {"Mn": 4.03, "Pt": {"from": 0.01, "to": 0.15}}, "net_spin_moment_μB_per_formula_unit": 4.57}, "list_of_orders": [{"order": "the ground state's order (spins opposed in all of the Mn1–Mn2 pairs at 2.83 Å, none of the Mn1–Mn1 pairs at 3.66 Å and none of the Mn2–Mn2 pairs at 3.89 Å)", "energy_meV_per_magnetic_atom": -171}, {"order": "spins opposed in all of the Mn1–Mn2 pairs at 2.83 Å, none of the Mn1–Mn1 pairs at 3.66 Å and all of the Mn2–Mn2 pairs at 3.89 Å", "energy_meV_per_magnetic_atom": -129}, {"order": "spins opposed in half of the Mn1–Mn2 pairs at 2.83 Å, none of the Mn1–Mn1 pairs at 3.66 Å and all of the Mn2–Mn2 pairs at 3.89 Å", "energy_meV_per_magnetic_atom": -101}, {"order": "parallel spins", "energy_meV_per_magnetic_atom": 0}]}, "ground_state": {"method": "r²SCAN", "program": "dft", "energy_above_hull_meV_per_atom": 0}, "notes_on_the_results": {"notes": ["By their coarse meshes of k-points, the list's energies can be several meV off.", "Spins are opposed in all of the Mn1–Mn2 pairs at 2.83 Å and in none of the Mn1–Mn1 pairs at 3.66 Å.", "This is the lowest state found from 25 collinear starts. The list's distances and energies, per Mn, are from rougher runs with fewer k-points, on one structure close to the final one. With the two compared states relaxed and with the full k-points, this state lies 150 meV per Mn below parallel spins. The list leaves out further states, from −93 up."]}}